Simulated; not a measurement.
{"formula": "CuSeF", "space_group": "P2/m", "property": "band gap", "method": {"name": "HSE06, without phonons or spin–orbit coupling", "program": "dft", "known_error": "In our tests HSE06 left no gap in two magnets that are measured to have one of about 1 eV or more."}, "notes": ["The calculation keeps the crystal's symmetry, so it could miss a gap that needs orbitals or charges to order, or atoms to pair.", "The remaining notes are on the crystal's structure and ground state.", "Without a U, r²SCAN can turn an insulating oxide or halide with moments into a metal."], "caution": "The crystal's structure or ground state is in some doubt; see the notes after the results.", "values": {"band_gap_eV": 0.0, "sizes_of_the_largest_moments_within_atomic_spheres_μB": {"Cu": 0.55}}, "structure": {"cell": {"a": 4.981, "b": 3.397, "c": 5.677, "beta": 104.9}, "sites": [["Cu", "1a", 0, 0, 0], ["Cu", "1h", 0.5, 0.5, 0.5], ["Se", "2m", 0.2024, 0, 0.6503], ["F", "2n", 0.2501, 0.5, 0.1606]], "relaxed_in": "r²SCAN", "starting_structure": "a calculated one from the Open Quantum Materials Database"}, "ground_state": {"method": "r²SCAN", "program": "dft", "energy_above_hull_meV_per_atom": 91, "band_gap_eV": 0.0, "magnetic_order": "antiferromagnetic", "kind_of_order_is_decided_in_this_method": false}, "notes_on_the_results": {"notes": ["The remaining notes are on the crystal's structure and ground state.", "Another structure of this formula, one from Alexandria in space group C2/m, lies 13 meV per atom below the crystal.", "The magnetic order is undecided, since the lowest states are too close to rank with confidence. DFT often gives a metal weak moments that the real one lacks, so this one's may not be real."]}, "run_times": {"this_property": ["HSE06 single point with band energies (12 atoms, 105 k-points, bands at 18 k-points, spin-polarised): 67 min on 16 vCPUs (AMD EPYC).", "PBEsol+U single point (12 atoms, 18 k-points, spin-polarised): 10 s on 4 vCPUs (AMD EPYC).", "HSE06 single point (12 atoms, 105 k-points, spin-polarised): 35 min on 16 vCPUs (AMD EPYC).", "Together these used 27 vCPU-hours."]}}